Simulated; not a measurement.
{"formula": "FeS2", "space_group": "Pnnm", "property": "refractive index and optical absorption", "method": {"name": "r²SCAN by independent particles, moved to HSE06's gap, without excitons, local fields, phonons or spin–orbit coupling", "program": "dft", "known_error": "In our test on pyrite, in which so large a shift was set by d levels, this method put the edge of absorption over 1 eV too high."}, "notes": ["The onsets share the error of HSE06's gap. In our tests on eight compounds of Cr, Fe, Co or Ni without moments, HSE06's gap was always wider than the measured one, by 0.5 to 2.3 eV, about as much as it lay above plain r²SCAN's.", "Coordinates of k are in the reciprocal axes of the conventional cell.", "The remaining notes are on the crystal's structure and ground state.", "The gap in r²SCAN is typically 20 to 30% too narrow, by our tests."], "caution": "Some of these results are doubtful; see the notes after them.", "values": {"refractive_index_at_long_wavelengths": 3.42, "electronic_permittivity": 11.7, "refractive_index_at_589_nm": 3.77, "refractive_index_at_589_nm_by_polarisation": {"along a": 3.94, "along b": 3.79, "along c": 3.58}, "birefringence_at_long_wavelengths": 0.282, "birefringence_at_589_nm": 0.358, "abbe_number": null, "onset_of_direct_absorption_at_1_per_μm_eV": 2.91, "onset_above_band_gap_eV": 0.68, "onset_of_direct_absorption_at_10_per_μm_eV": 3.0, "direct_absorption_at_589_nm_per_μm": 0, "efficiency_of_an_ideal_solar_cell_0.5_μm_thick_by_direct_absorption_percent": 4.1}, "measured": ["Measured on FeS2 (Pa-3): electronic permittivity 21.32 (infrared reflectivity oscillator fit).", "Measured on FeS2 (Pa-3): refractive index 2.6 (at 550 nm).", "Measured on FeS2 (pyrite type, Pa-3): refractive index 2.5 (at 496 nm).", "Measured on FeS2 (Pa-3): refractive index 3.07."], "structure": {"cell": {"a": 4.431, "b": 5.4, "c": 3.379}, "sites": [["Fe", "2a", 0, 0, 0], ["S", "4g", 0.201, 0.3778, 0]], "relaxed_in": "r²SCAN", "starting_structure": "a measured one from the Crystallography Open Database"}, "ground_state": {"method": "r²SCAN", "program": "dft", "energy_above_hull_meV_per_atom": 0, "magnetic_order": "none"}, "notes_on_the_results": {"notes": ["The shift to HSE06's gap, of 1.33 eV, is probably set by d or f levels. It would then be false for the other transitions, and this spectrum far from the real one.", "Every transition is moved up by 1.33 eV, which makes the least direct gap 2.91 eV, as in HSE06. The band gap in HSE06 is 2.24 eV, and without phonons nothing is absorbed between the two.", "The transition across r²SCAN's least direct gap, at a point near k = (0.43, 0, 0.15), is weak: its Kane energy 2|p|²/m is 0.49 eV, as a mean over polarisations (1.3 along a, 0.00 along b and 0.11 along c). The first transition at that point whose mean Kane energy is 1 eV or more lies 1.86 eV higher. But absorption is strong just above that gap, so the transition across the least direct gap doesn't describe the edge.", "The polarisations' onsets lie close together: their spread, from where one reaches 1 per μm to where all do, is 0.07 eV.", "Up to 10 eV, the mean ε₂, smoothed, has peaks of 22 at 4.4 eV and 15 at 5.7 eV.", "The mean index rises by 0.3617 from 656 to 486 nm, for an Abbe number of 7.7, which doesn't count, since the crystal absorbs at or near those wavelengths.", "Sunlight (AM1.5G) offers 10.0 mA/cm² above the band gap of 2.24 eV, of which a film 500 nm thick on a mirror, with no reflection at its front, absorbs 2.3. With only the radiative loss of a perfect absorber with that gap, a film's efficiency would be 4.1%. That counts only direct absorption. With so indirect a gap a real film also absorbs with a phonon's help, as silicon does, and could be far more efficient.", "If this gap lies between the filled and the empty d levels of Fe, HSE06 may overstate it, since in pyrite it sets such levels over 1 eV farther apart than GW does (Zhang and Jiang, 2021, Front. Chem. 9, 747972). The onsets would then be too high, and the index too low."]}, "run_times": {"this_property": ["HSE06 single point with band energies (6 atoms, 250 k-points, bands at 10 k-points): 3.0 min on 16 vCPUs (Intel Xeon).", "r²SCAN single point with independent-particle optics, 2 runs (6 atoms, 200 k-points): 9 s (1 k-point for the optics, 20 empty bands) and 2.2 min (29 empty bands) on 4 vCPUs (Intel Xeon).", "Together these used 57 vCPU-minutes."]}}